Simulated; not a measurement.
{"material": "amorphous SiO₂/largely crystalline HfO₂ with an oxide layer of Te, at 10.9×10¹⁴ cations/cm²", "family": "thinner and thicker dipole layers between amorphous silica and largely crystalline hafnia", "design": {"dopant": "Te", "codopant": null, "share": 50, "cations": 12}, "added_cations_1e14_per_cm2": {"Te": 10.88}, "method": "Learned potentials made this structure. NEP89 quenched the two films, and PET-MAD relaxed them, and then, with every mass set to 25 u, melted the middle of the stack at 5000 K, held it at 3200 K for 4.5 ps, cooled it to 1400 K in 9 ps and then to 100 K, and relaxed it. r²SCAN at 500 eV (PAW, Γ point, dipole correction) then relaxed it for up to 12 steps, towards 0.12 eV/Å. Atoms tagged 0 stayed where the potentials put them, and those tagged 2 moved as one body. The undoped stacks' and crystalline oxides' values were calculated beforehand in the DFT code, with the same PAW files. A threshold shift is the vacuum step of a blank, which is the same stack with a layer of HfO₂, less this stack's. The blank's layer has as many cations as this one. What HSE06 adds to the blank is taken from a blank with eight. No cell was tested for whether bonds still join the silica to the hafnia.", "check_against_measurements": "At this dose the method failed its check. With La, Al and Y, mean shifts from the blank were 0.37 V off, where predicting no shift gives 0.29, though the three came out in the measured order. From the stack with no layer, which wasn't the check's zero, they were 0.20 V off. The measured values were interpolated or scaled from other doses, and the other elements and quantities are unchecked at this one. No measured shift was compared for Te.", "limits": "There is no silicon channel, gate metal or fixed charge, and the layer was put at the interface by hand. The potentials have no explicit long-range electrostatics. PET-MAD's energies favour large dipoles more than r²SCAN's do, so it probably exaggerates differences between layers. The slab's free faces can set its gap. The melt's height is fixed by an assumed volume for each oxide, which the added thickness mostly repeats.", "note": "This is one small glass. Its step scatters from glass to glass by 0.6 to 1.2 V, depending on the layer, so only the mean of many is a prediction. A state's shares are as the DFT code divides it among the atoms, and another division would give other shares.", "zero_of_the_shifts": "The blank only adds HfO₂ to HfO₂, which should shift nothing, yet its vacuum step lies 0.41 ± 0.05 V from that of the stack with no layer, for an unknown cause. So the zero of these shifts is unsure by about that much, and those from the blank were mostly more negative than the measured ones.", "threshold_shift_of_all_cells_V": {"mean": -0.941, "standard_error": 0.08, "cells": 128, "mean_from_the_stack_with_no_layer": -0.531}, "r2SCAN": {"vacuum_step_hafnia_less_silica_eV": -2.202, "slab_gap_eV": 2.204, "highest_filled_state_shares": {"O": 0.94, "Si": 0.05, "Hf": 0.0, "Te": 0.0}, "lowest_empty_state_shares": {"O": 0.44, "Si": 0.0, "Hf": 0.02, "Te": 0.54}, "threshold_shift_V": 0.744, "largest_force_left_eV_per_angstrom": 0.091, "dopants": {"Te": {"effective_coordination_number": 3.34, "oxygen_bond_angstrom": 1.928, "share_of_its_oxygens_on_Si": 0.35, "share_of_its_oxygens_on_Hf": 0.26}}, "Si_O_Si_bridges": 43, "oxygens_on_one_Si": 11, "O_O_bonds": 0}, "structure_from_the_learned_potentials": {"cell_angstrom": [10.5, 10.5, 32.0], "elements": "O O O O O O O O O Si O O Si Si O Si Si Si O O O O O O O Si O O O O O Si O O O O O O O O O O Si Si Si O Si O O O Si O O O Si Si O O Si Si Si O Si O Si Si O O Si O Si Si O Hf O O O O O O O Hf Hf O O O Hf Hf O Hf O O O Hf Hf O Hf O O O Hf O O O O O O Hf O O O O Hf O O Hf O Hf Hf O O O O Hf O Hf O O O O O Hf O Hf Hf O Hf Hf O Hf O Hf O O O O O O Te O O O O Te O Te Te Te O O O O O Te O Te O O O Te O Te O O O Te O Te O Te", "tags": "100100010010101110101101110110001101111000110010000000101110111110110000222121121221112121122211111112121211212221111122122112111222221221222122111111111111111111111111111111111111", "positions_angstrom": [[3.429, 2.172, 10.115], [7.977, 2.748, 7.004], [0.426, 9.484, 7.586], [9.574, 5.664, 22.754], [2.584, 2.646, 5.877], [4.185, 0.449, 6.338], [9.515, 9.741, 5.4], [1.592, 5.408, 10.02], [2.039, 4.202, 7.903], [7.746, 1.691, 8.2], [2.927, 5.584, 17.743], [6.371, 1.012, 7.743], [2.176, 1.183, 9.665], [0.568, 9.525, 5.96], [5.758, 4.029, 13.767], [5.328, 5.13, 9.811], [1.077, 3.941, 10.671], [9.56, 9.828, 8.374], [6.063, 0.267, 10.441], [1.297, 8.131, 5.463], [8.667, 6.096, 10.273], [3.298, 10.332, 9.847], [8.597, 4.931, 5.763], [0.12, 6.796, 12.148], [7.514, 2.271, 9.686], [3.642, 3.08, 11.374], [0.085, 3.268, 6.375], [6.514, 7.602, 12.864], [4.85, 8.655, 10.917], [8.351, 9.051, 7.619], [9.152, 0.88, 8.204], [5.559, 10.349, 6.996], [4.126, 2.232, 12.674], [10.188, 4.288, 11.449], [2.138, 6.81, 7.638], [1.011, 0.38, 10.667], [9.622, 9.33, 9.908], [6.754, 2.149, 12.236], [2.242, 3.757, 11.85], [9.245, 4.48, 8.347], [2.243, 1.184, 8.029], [7.773, 6.522, 7.714], [9.486, 5.745, 11.643], [5.304, 7.401, 11.781], [9.147, 3.828, 6.838], [1.614, 5.299, 5.58], [5.582, 2.468, 13.272], [8.038, 7.598, 5.377], [1.598, 0.23, 5.627], [6.657, 4.666, 8.974], [1.607, 3.85, 6.385], [4.051, 5.562, 8.896], [10.165, 6.702, 6.743], [6.602, 9.758, 5.856], [7.227, 1.288, 10.935], [1.216, 6.734, 6.303], [2.044, 8.275, 14.565], [5.864, 6.362, 10.693], [4.816, 9.836, 9.796], [2.69, 1.112, 6.46], [7.573, 6.727, 13.731], [4.035, 6.865, 12.66], [10.052, 10.353, 11.1], [10.198, 9.594, 12.581], [2.693, 9.459, 15.495], [8.066, 5.465, 8.894], [4.833, 4.082, 10.948], [8.711, 0.747, 11.351], [8.619, 6.443, 6.341], [5.19, 9.317, 8.228], [2.451, 5.576, 8.651], [8.099, 9.102, 6.007], [5.613, 3.934, 24.806], [4.144, 7.435, 26.193], [2.848, 2.188, 26.568], [4.249, 5.617, 22.742], [5.29, 9.184, 26.619], [4.565, 0.454, 20.87], [5.734, 1.597, 14.62], [8.143, 3.936, 24.616], [1.752, 5.672, 22.973], [6.73, 5.684, 25.096], [1.479, 2.188, 25.093], [0.702, 5.302, 15.93], [7.344, 7.721, 20.798], [9.894, 0.362, 20.999], [1.48, 9.186, 25.091], [8.493, 7.438, 22.52], [0.041, 2.184, 26.62], [8.44, 0.436, 22.487], [2.747, 8.915, 17.048], [2.849, 9.189, 26.566], [2.847, 5.691, 26.567], [4.143, 0.434, 26.196], [8.368, 3.948, 22.526], [1.64, 0.223, 15.465], [3.129, 3.895, 22.47], [9.875, 1.596, 15.028], [1.742, 2.112, 22.896], [1.915, 7.346, 21.004], [3.175, 0.456, 22.476], [2.894, 7.436, 24.608], [1.754, 9.204, 22.902], [5.288, 5.684, 26.618], [9.904, 7.398, 20.957], [8.098, 5.687, 26.572], [4.301, 2.183, 22.691], [5.669, 5.553, 21.239], [0.363, 3.937, 24.806], [4.783, 7.435, 21.099], [0.364, 7.437, 24.805], [0.042, 9.186, 26.619], [9.394, 7.436, 26.198], [1.901, 0.425, 20.855], [9.548, 2.242, 22.608], [0.507, 9.132, 21.264], [7.016, 2.206, 22.956], [0.509, 2.12, 21.185], [4.142, 3.934, 26.196], [8.144, 0.436, 24.614], [0.15, 5.294, 18.815], [8.1, 2.188, 26.573], [8.145, 7.435, 24.614], [0.586, 5.715, 21.329], [7.001, 5.77, 22.852], [6.731, 2.186, 25.098], [4.513, 3.926, 20.892], [7.644, 10.332, 14.067], [5.906, 8.96, 19.031], [2.893, 0.437, 24.61], [5.615, 0.436, 24.806], [9.396, 0.435, 26.197], [0.365, 0.436, 24.802], [1.479, 5.688, 25.092], [3.251, 7.428, 22.507], [5.29, 2.185, 26.623], [6.731, 9.186, 25.096], [5.776, 2.183, 21.214], [5.617, 7.435, 24.805], [9.393, 3.936, 26.2], [8.099, 9.189, 26.571], [5.744, 9.304, 21.268], [2.891, 3.936, 24.612], [0.041, 5.686, 26.621], [2.123, 5.732, 13.806], [8.353, 5.631, 12.832], [0.908, 9.142, 19.106], [6.166, 5.964, 19.165], [9.309, 9.571, 14.291], [9.187, 3.516, 16.828], [10.398, 2.404, 19.045], [4.163, 9.873, 14.954], [7.05, 3.914, 21.029], [5.876, 0.105, 15.757], [6.852, 6.019, 15.019], [7.112, 7.547, 18.893], [9.244, 3.872, 18.886], [1.576, 4.039, 14.728], [5.713, 3.934, 16.573], [1.503, 2.836, 16.47], [4.28, 9.245, 22.73], [1.035, 2.614, 9.808], [7.498, 1.262, 16.569], [0.672, 1.221, 16.834], [4.688, 1.088, 16.975], [8.301, 2.561, 15.46], [7.072, 0.481, 21.031], [8.697, 7.745, 14.357], [3.398, 3.823, 15.171], [2.638, 9.791, 18.869], [9.54, 9.154, 22.769], [4.582, 2.825, 17.813], [5.89, 2.426, 19.034], [9.714, 4.05, 20.851], [2.226, 0.994, 18.124], [2.037, 7.298, 12.791], [7.001, 9.143, 22.919], [5.042, 5.122, 15.153], [1.714, 3.915, 21.017], [1.302, 6.304, 17.471]]}, "structure_after_r2SCAN": {"cell_angstrom": [10.5, 10.5, 32.0], "elements": "O O O O O O O O O Si O O Si Si O Si Si Si O O O O O O O Si O O O O O Si O O O O O O O O O O Si Si Si O Si O O O Si O O O Si Si O O Si Si Si O Si O Si Si O O Si O Si Si O Hf O O O O O O O Hf Hf O O O Hf Hf O Hf O O O Hf Hf O Hf O O O Hf O O O O O O Hf O O O O Hf O O Hf O Hf Hf O O O O Hf O Hf O O O O O Hf O Hf Hf O Hf Hf O Hf O Hf O O O O O O Te O O O O Te O Te Te Te O O O O O Te O Te O O O Te O Te O O O Te O Te O Te", "tags": "100100010010101110101101110110001101111000110010000000101110111110110000222121121221112121122211111112121211212221111122122112111222221221222122111111111111111111111111111111111111", "positions_angstrom": [[3.447, 2.276, 10.023], [7.977, 2.748, 7.004], [0.426, 9.484, 7.586], [9.686, 5.548, 22.391], [2.584, 2.646, 5.877], [4.185, 0.449, 6.338], [9.515, 9.741, 5.4], [1.608, 5.416, 10.032], [2.039, 4.202, 7.903], [7.746, 1.691, 8.2], [2.998, 5.645, 17.552], [6.371, 1.012, 7.743], [2.21, 1.217, 9.654], [0.568, 9.525, 5.96], [5.803, 4.088, 13.651], [5.344, 5.167, 9.798], [1.097, 3.948, 10.68], [9.56, 9.828, 8.374], [6.144, 0.252, 10.435], [1.297, 8.131, 5.463], [8.699, 6.096, 10.266], [3.374, 10.423, 9.875], [8.597, 4.931, 5.763], [0.174, 6.858, 12.116], [7.532, 2.299, 9.669], [3.688, 3.11, 11.323], [0.085, 3.268, 6.375], [6.673, 7.694, 12.759], [4.851, 8.682, 10.924], [8.351, 9.051, 7.619], [9.152, 0.88, 8.204], [5.559, 10.349, 6.996], [4.193, 2.217, 12.578], [10.241, 4.323, 11.492], [2.138, 6.81, 7.638], [1.062, 0.384, 10.65], [9.647, 9.329, 9.904], [6.835, 2.193, 12.183], [2.286, 3.76, 11.843], [9.245, 4.48, 8.347], [2.243, 1.184, 8.029], [7.773, 6.522, 7.714], [9.546, 5.795, 11.63], [5.408, 7.448, 11.755], [9.147, 3.828, 6.838], [1.614, 5.299, 5.58], [5.636, 2.519, 13.178], [8.038, 7.598, 5.377], [1.598, 0.23, 5.627], [6.657, 4.666, 8.974], [1.607, 3.85, 6.385], [4.051, 5.562, 8.896], [10.165, 6.702, 6.743], [6.602, 9.758, 5.856], [7.29, 1.3, 10.908], [1.216, 6.734, 6.303], [2.134, 8.428, 14.142], [5.908, 6.417, 10.633], [4.864, 9.861, 9.797], [2.69, 1.112, 6.46], [7.646, 6.795, 13.694], [4.211, 6.878, 12.706], [10.1, 10.368, 11.067], [10.22, 9.601, 12.541], [2.864, 9.528, 15.119], [8.066, 5.465, 8.894], [4.865, 4.145, 10.963], [8.78, 0.786, 11.317], [8.619, 6.443, 6.341], [5.19, 9.317, 8.228], [2.451, 5.576, 8.651], [8.099, 9.102, 6.007], [5.728, 3.81, 24.431], [4.258, 7.31, 25.819], [2.962, 2.064, 26.194], [4.364, 5.491, 22.375], [5.404, 9.06, 26.244], [4.676, 0.343, 20.507], [5.82, 1.642, 14.512], [8.257, 3.812, 24.241], [1.869, 5.548, 22.592], [6.844, 5.56, 24.722], [1.593, 2.063, 24.719], [0.799, 5.337, 15.744], [7.449, 7.611, 20.418], [10.003, 0.237, 20.629], [1.595, 9.062, 24.716], [8.601, 7.318, 22.148], [0.156, 2.06, 26.245], [8.552, 0.307, 22.114], [2.767, 8.947, 16.661], [2.963, 9.065, 26.191], [2.961, 5.566, 26.192], [4.258, 0.31, 25.821], [8.482, 3.827, 22.164], [1.916, 0.376, 15.083], [3.233, 3.774, 22.094], [9.98, 1.633, 14.735], [1.852, 1.985, 22.517], [2.018, 7.216, 20.625], [3.292, 0.341, 22.11], [3.008, 7.312, 24.234], [1.867, 9.078, 22.524], [5.402, 5.56, 26.244], [10.001, 7.276, 20.578], [8.212, 5.563, 26.198], [4.416, 2.072, 22.331], [5.772, 5.431, 20.874], [0.478, 3.813, 24.432], [4.884, 7.312, 20.736], [0.479, 7.312, 24.431], [0.156, 9.062, 26.244], [9.508, 7.312, 25.824], [2.022, 0.298, 20.483], [9.664, 2.112, 22.248], [0.615, 9.003, 20.894], [7.14, 2.078, 22.583], [0.604, 2.0, 20.818], [4.256, 3.809, 25.822], [8.258, 0.312, 24.24], [0.24, 5.213, 18.545], [8.214, 2.064, 26.199], [8.259, 7.311, 24.24], [0.681, 5.587, 20.959], [7.113, 5.663, 22.478], [6.845, 2.062, 24.724], [4.607, 3.81, 20.513], [7.706, 10.344, 13.951], [5.992, 8.832, 18.663], [3.007, 0.312, 24.235], [5.73, 0.312, 24.432], [9.51, 0.31, 25.823], [0.479, 0.312, 24.428], [1.593, 5.563, 24.718], [3.356, 7.303, 22.129], [5.404, 2.061, 26.249], [6.846, 9.061, 24.721], [5.895, 2.059, 20.859], [5.732, 7.311, 24.431], [9.508, 3.811, 25.826], [8.213, 9.064, 26.197], [5.846, 9.184, 20.896], [3.005, 3.812, 24.237], [0.155, 5.562, 26.246], [2.188, 5.813, 13.704], [8.443, 5.68, 12.844], [1.042, 9.044, 18.754], [6.283, 5.851, 18.804], [9.372, 9.604, 14.234], [9.263, 3.622, 16.491], [10.439, 2.298, 18.668], [4.397, 9.826, 14.695], [7.159, 3.808, 20.68], [6.023, 0.124, 15.588], [6.849, 6.107, 14.945], [7.201, 7.436, 18.527], [9.329, 3.788, 18.537], [1.633, 4.08, 14.517], [5.76, 3.937, 16.393], [1.53, 2.867, 16.245], [4.391, 9.125, 22.358], [1.035, 2.62, 9.832], [7.669, 1.315, 16.343], [0.836, 1.179, 16.481], [4.783, 1.079, 16.775], [8.406, 2.587, 15.169], [7.186, 0.356, 20.66], [8.75, 7.798, 14.386], [3.444, 3.849, 14.95], [2.747, 9.743, 18.502], [9.655, 9.028, 22.398], [4.677, 2.81, 17.6], [6.041, 2.366, 18.734], [9.82, 3.909, 20.509], [2.309, 0.963, 17.838], [2.172, 7.27, 12.551], [7.113, 9.02, 22.542], [5.069, 5.17, 15.019], [1.814, 3.785, 20.648], [1.362, 6.318, 17.275]]}, "run_times": ["melt and quench of 2 cells with the learned potential PET-MAD, 64 runs (180 atoms): 2,871 to 10,060 s each on 4 vCPUs (AMD EPYC, Intel Xeon).", "r²SCAN relaxation, 128 runs (180 atoms): 181 to 1,734 s each on 16 vCPUs (AMD EPYC, Intel Xeon).", "HSE06 single point, 4 runs (180 atoms): 1,315 to 2,470 s each on 16 vCPUs (Intel Xeon)."]}